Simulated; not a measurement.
{"formula": "Ni2Pt8Zn", "space_group": "C2/m", "property": "magnetic ground state among collinear orders", "method": {"name": "r²SCAN", "program": "dft", "known_error": "On metals of V to Ni other than oxides and halides in our tests, it told rightly whether a magnet has a net moment or is an antiferromagnet in 82 of 96, made strong magnets' net moments 14% too large on average, and gave moments to 13 of 22 that have no magnetic order. Its competing phases and elements may have used any of our builds. Put on one zero, their energies agreed within 0.13 meV per atom in nine of ten, but about one magnetic run in fifty ended in another state."}, "notes": ["The moments are spins alone, and a site's is that within a sphere whose radius is about 0.4 of its atom's shortest bond.", "A label such as Pt1 counts that element's sites, in the structure's order.", "The values with spin–orbit coupling rest on a further run, with no atom moved and the spins started along c. All the others leave it out.", "Moments that are too large can reverse the polarisation's sign, as they do in iron.", "In our tests r²SCAN made most magnetic metals' net moments too large, a few by over half. A weak moment can be several times too large, and even a large one may not be real."], "caution": "Some of these results are doubtful; see the notes after them.", "structure": {"cell": {"a": 13.877, "b": 3.886, "c": 6.126, "beta": 106.1}, "sites": [["Ni", "4i", 0.2739, 0, 0.3617], ["Pt", "4i", 0.0976, 0, 0.4571], ["Pt", "4i", 0.1809, 0, 0.9217], ["Pt", "4i", 0.3575, 0, 0.8013], ["Pt", "4i", 0.4537, 0, 0.2713], ["Zn", "2a", 0, 0, 0]], "relaxed_in": "r²SCAN", "starting_structure": "a calculated one from the Alexandria database"}, "values": {"magnetic_order": "ferromagnetic", "kind_of_order_is_decided_in_this_method": true, "net_moment_μB_per_formula_unit": 3.58, "magnetisation_T": 0.26, "site_moments_μB": {"Ni": 1.07, "Pt1": 0.24, "Pt2": 0.17, "Pt3": 0.25, "Pt4": 0.17}, "spin_polarisation_at_fermi_level_percent": -18, "with_spin_orbit": {"sizes_of_spin_moments_μB": {"Ni": 1.02, "Pt": 0.19}, "net_spin_moment_μB_per_formula_unit": 3.39}, "without_it_on_the_same_k_points": {"sizes_of_spin_moments_μB": {"Ni": 1.06, "Pt": 0.2}, "net_spin_moment_μB_per_formula_unit": 3.54}, "list_of_orders": [{"order": "parallel spins", "energy_meV_per_magnetic_atom": 0}, {"order": "spins opposed in none of the Ni–Ni pairs at 2.78 Å, none at 4.71 Å and half at 6.03 Å", "energy_meV_per_magnetic_atom": 11.7}, {"order": "spins opposed in none of the Ni–Ni pairs at 2.78 Å, none at 4.71 Å and all at 6.03 Å", "energy_meV_per_magnetic_atom": 22}, {"order": "spins opposed in all of the Ni–Ni pairs at 2.78 Å, none at 4.71 Å and none at 6.03 Å", "energy_meV_per_magnetic_atom": 33}]}, "ground_state": {"method": "r²SCAN", "program": "dft", "energy_above_hull_meV_per_atom": 30}, "notes_on_the_results": {"notes": ["By their coarse meshes of k-points, the list's energies can be several meV off.", "The polarisation is averaged over about 0.1 eV, and is negative since it favours the minority spin.", "This is the lowest state found from 14 collinear starts. The list's distances and energies, per Ni, are from rougher runs with fewer k-points, on the structure relaxed from parallel spins. With the two compared states relaxed and with the full k-points, the best other state of short period (spins opposed in none of the pairs at 2.78 Å, none at 4.71 Å and all at 6.03 Å) lies 19.7 meV per Ni higher. An order that turns over less often, as with two layers up and two down, or unevenly, as with one spin in four, lies closer to parallel spins, at +8.8 meV per Ni with the full k-points, but isn't counted as the best other state. The list leaves out further states, from +34 up."]}}